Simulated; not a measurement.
{"step": "CH2NH2* → CH2* + NH2*", "face": "Mo₃Si(110)", "about": "Part of a network of reactions for the thermal atomic layer deposition of Mo3Si on itself. The slab was cut from the crystal at rev-vdW-DF2's lattice (a = 4.891 Å), and is 6.7 Å thick, with its lowest 44% of atoms held and Si outermost. In rev-vdW-DF2 it had the lowest surface energy of 15 endings of 5 low-index faces that aren't polar, each in its smallest cell, at chemical potentials midway between those of the film's equilibria with its two neighbouring solids. In rev-vdW-DF2's tests of this slab with Cl, CO and an adatom, a finer k-mesh than the energies' moved an energy of adsorption by up to 0.008 eV (0.5%), a wider cell (where the site was the same) by 0.005 eV (0.3%), and more held layers by 0.05 eV (3.1%), where the percentages are of those energies' mean size.", "method": "Plane-wave PAW DFT in our DFT code. rev-vdW-DF2 made the structures and vibrations, from starts that learned potentials proposed, and r²SCAN+rVV10, optB88-vdW and RPBE are single points on those structures. optB88-vdW is close kin to rev-vdW-DF2, so their agreement shows little, and RPBE has no dispersion, so it binds large fragments too weakly. A star marks what is adsorbed. Each fragment is alone in its cell on a clean face, where a film that grows is crowded and rough. Energies are electronic, with no zero-point energy unless they say so. The slab is Mo48Si24, with its lowest 32 atoms held, in a cell of 1.35 nm² by 22.5 Å, with a dipole correction. Its k-mesh is 2×2 shifted for structures and 3×3 shifted for energies, which are extrapolated from a Gaussian smearing of 0.2 eV. Each energy had a search for lower electronic states. rev-vdW-DF2's also tested for a magnet, and the other methods have spin only where it found one. Wavenumbers are with the slab held still, so by the reduced mass the stretch of a bond to one of its atoms is too low, by up to about half where that atom is much the lighter. Reactants and products are each at their lowest found, and apart, from runs that aren't among those timed here. Atoms count as bonded within 1.22 times the sum of their covalent radii plus 0.1 Å, and hollows of different stacking aren't told apart.", "search": "The learned potential PET-MAD began 18 scans and 40 guesses with the bonds half made, and refined the lowest, which it also tried at 24 other places. Another learned potential climbed from 32 copies of the lowest tops. DFT tried 2 of the lowest paths, and a lower one may exist. Moves between sites and conformers are taken to be faster than the step. One calculator jumped between all these structures, which is the likely cause of any warning on its trajectory's energy.", "known_errors": ["Against 15 barriers of small molecules on Ru, Rh, Ir and NiAl, derived from measurements (three are those of functionals that match molecular beams, one of them RPBE), the mean absolute error was 0.41 eV (46% of the mean size) in rev-vdW-DF2, 0.50 (55%) in r²SCAN+rVV10, 0.35 (39%) in optB88-vdW and 0.16 (18%) in RPBE. On average rev-vdW-DF2 put the 7 from the gas 0.56 eV (77%) too low, the 5 splittings on the surface 0.29 eV (31%) too low and the 3 recombinations 0.28 eV (22%) too high. In rev-vdW-DF2, 29 differences between them of over 0.2 eV (0.87 on average) were 58% off, and 86% had the right sign. So rev-vdW-DF2 missed our pass mark (0.2 eV and 25%, with differences under 50% off and 85% right in sign). RPBE met it. Trends between faces are barely tested. No measured case had a halogen, a precursor or a large ligand, or was on Mo or a silicide.", "A random 162 steps were searched again on PET-MAD alone, about three times as hard and from another seed. In rev-vdW-DF2 its top was over 0.1 eV lower (about 14% of a typical barrier) in 24, and that much higher in 11. Only 10 of the lower ones were converged saddles that lead to the products, and those were at most 0.5 eV lower.", "As a test of the program alone, VASP made r²SCAN+rVV10 single points on the same structures for 1099 steps of smaller fragments without spin. Its barriers differed from our DFT code's by a mean 0.004 eV (0.6% of their mean size), and by at most 0.03."], "outcome": "The top is a saddle that was converged on DFT's forces, with a negative curvature along its mode. DFT relaxations from its two sides gave the structures before and after it. Those could stop at 0.05 eV/Å, so either may be a shelf and no true minimum.", "top_above_the_reactants_eV": {"rev-vdW-DF2": 1.23, "r²SCAN+rVV10": 1.32, "optB88-vdW": 1.19, "RPBE": 1.21, "range": "0.13 eV, 11% of their mean size (0.13 eV without RPBE)"}, "reaction_energy_eV": {"rev-vdW-DF2": -0.23, "r²SCAN+rVV10": -0.24, "optB88-vdW": -0.25, "RPBE": -0.15, "range": "0.10 eV, 46% of their mean size (0.02 eV without RPBE)", "signs": "agree"}, "rates": {"about": "By transition-state theory, at kT/h over the highest in free energy of the top and the two sides, with no tunnelling, diffusion or count of equivalent paths. Where two fragments meet, a constant is per site, and is to be multiplied by both coverages. The adsorbate's atoms vibrate harmonically on a rigid slab, with imaginary modes and those under 50 cm⁻¹ raised to that, which understates the entropy of what is loosely bound.", "°C": [200, 300, 400], "forward": {"rev-vdW-DF2_zero_point_change_to_the_top_eV": -0.15, "rev-vdW-DF2_prefactor_over_the_top_at_300_°C_per_s": "1.5e+13", "log10_rate_constant_per_s": {"rev-vdW-DF2": [1.5, 3.6, 5.1], "r²SCAN+rVV10": [0.6, 2.9, 4.5], "optB88-vdW": [2.0, 4.0, 5.5], "RPBE": [1.8, 3.9, 5.3], "range": [1.4, 1.1, 1.0], "range_without_RPBE": [1.4, 1.1, 1.0]}}, "backward": {"rev-vdW-DF2_zero_point_change_to_the_top_eV": -0.04, "rev-vdW-DF2_prefactor_over_the_top_at_300_°C_per_s": "2.4e+13", "log10_rate_constant_per_s": {"rev-vdW-DF2": [-1.8, 0.9, 2.8], "r²SCAN+rVV10": [-2.9, 0.0, 2.1], "optB88-vdW": [-1.5, 1.2, 3.0], "RPBE": [-0.7, 1.8, 3.6], "range": [2.2, 1.8, 1.5], "range_without_RPBE": [1.4, 1.2, 0.9]}}}, "in_rev-vdW-DF2": {"apart": {"CH2NH2*": "C to 1 Si; N to 1 Mo", "CH2*": "C to 1 Mo and 1 Si", "NH2*": "N to 1 Mo and 1 Si"}, "along_the_path": {"before": {"eV_against_the_top_on_the_structures_mesh": -0.81, "parting_C1–N4_Å": 1.53, "bonded": "C to 1 Mo; N to 1 Si"}, "top": {"eV_against_the_top_on_the_structures_mesh": 0.0, "parting_C1–N4_Å": 2.24, "bonded": "C to 1 Mo; N to 1 Si"}, "after": {"eV_against_the_top_on_the_structures_mesh": -1.02, "parting_C1–N4_Å": 3.01, "bonded": "C to 1 Mo and 1 Si; N to 1 Mo and 1 Si"}}, "at_the_top": {"bonds_to_the_slab_Å": {"C1–Mo(s)": [2.07], "N4–Si(s)": [1.8]}, "own_bonds_Å": {"C1–H2": 1.1, "C1–H3": 1.1, "N4–H5": 1.02, "N4–H6": 1.02}, "bader_charge_e": -0.84, "bader_charges_e": {"C1": -0.33, "H2": 0.05, "H3": 0.04, "N4": -1.35, "H5": 0.37, "H6": 0.37}, "work_function_eV": {"clean": 4.7, "with_it": 4.25}, "d_band_centre_of_the_bonded_atoms_when_clean_eV": -0.28, "largest_move_of_a_slab_atom_Å": 0.18, "wavenumbers_cm-1": "283i 117 140 161 374 476 558 580 592 751 756 952 1309 1491 2979 3069 3375 3483", "structure_Å": "C1 0.00 0.00 1.53; H2 -0.37 -0.66 2.32; H3 0.37 0.95 1.93; N4 2.07 -0.78 1.90; H5 2.71 -0.06 2.23; H6 2.08 -1.60 2.51; Mo(s) -0.45 -0.12 -0.49; Si(s) 1.90 -1.04 0.12"}}, "run_times": ["a search for a fragment's poses with the learned potential PET-MAD (78 atoms): 125 s on 16 vCPUs (AMD EPYC).", "a search for a step's saddles with the learned potential PET-MAD (78 atoms): 755 s on 16 vCPUs (AMD EPYC).", "rev-vdW-DF2 search for a saddle and its ends in our DFT code, with the learned potential PET-MAD choosing the steps (78 atoms): 1,338 s on 16 vCPUs (Intel Xeon).", "rev-vdW-DF2 relaxation of a slab in our DFT code (72 atoms): 31 s on 16 vCPUs (AMD EPYC).", "rev-vdW-DF2 single point on a slab in our DFT code, with a search for lower electronic states, 3 runs (72 to 78 atoms): 19 to 1,152 s each on 16 vCPUs (AMD EPYC, Intel Xeon).", "r²SCAN+rVV10 single point on a slab in our DFT code, with a search for lower electronic states, 2 runs (72 to 78 atoms): 95 to 135 s each on 16 vCPUs (AMD EPYC).", "optB88-vdW single point on a slab in our DFT code, with a search for lower electronic states, 2 runs (72 to 78 atoms): 30 to 123 s each on 16 vCPUs (AMD EPYC, Intel Xeon).", "RPBE single point on a slab in our DFT code, with a search for lower electronic states, 2 runs (72 to 78 atoms): 39 to 71 s each on 16 vCPUs (AMD EPYC, Intel Xeon).", "searches for saddles and their ends with a learned potential, and not DFT (78 atoms): 21 s on one shared H100.", "rev-vdW-DF2 force constants of an adsorbate by finite differences in our DFT code (78 atoms): 441 s on 16 vCPUs (AMD EPYC)."]}